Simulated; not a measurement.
{"formula": "IrP2", "space_group": "P2_1/c", "property": "point defect", "of": {"defect": "P vacancy", "site": ["P", "4e", 0.3422, 0.6183, 0.1298]}, "method": {"name": "DD-RSH-CAM supercell at one k-point, with the atoms held where r²SCAN left them after a search in PBEsol, and corrected for its size", "program": "VASP 6.6.1, with our DFT code for the band gap and the permittivities, our DFT code for the step to the valence-band top, and pydefect 0.10.1 for the correction", "known_error": "This sort of defect wasn't checked systematically, but donors' levels deeper than 0.1 eV were 0.4 eV from measured ones on average, and anion vacancies' 0.2 eV. Any check of this hybrid's levels against measurement, here or in the notes, used r²SCAN's step from the supercell's highest filled level to the valence-band top. None was repeated with the hybrid's own step, which is used here. That step is calculated in our DFT code, and is taken to be the same in VASP."}, "notes": ["Each charge's spin was chosen at a k-point that splits degenerate levels, and in PBEsol unless another came close there, so a higher one may be the true one."], "caution": "Some of these results are doubtful; see the notes after them.", "values": {"host_band_gap_eV": 0.94, "stable_charges": [1, 0, -1], "further_charges_may_be_stable": true, "transition_levels": [{"charges": "+1/0", "above_valence_band_eV": 0.42, "below_conduction_band_eV": 0.52}, {"charges": "0/-1", "above_valence_band_eV": null, "below_conduction_band_eV": null}]}, "structure": {"cell": {"a": 5.771, "b": 5.806, "c": 5.87, "beta": 111.32}, "sites": [["Ir", "4e", 0.2278, 0.0011, 0.2085], ["P", "4e", 0.1654, 0.1235, 0.8119], ["P", "4e", 0.3422, 0.6183, 0.1298]], "relaxed_in": "r²SCAN", "starting_structure": "a calculated one from the Materials Project"}, "ground_state": {"method": "r²SCAN", "program": "our DFT code", "energy_above_hull_meV_per_atom": 0, "magnetic_order": "none"}, "notes_on_the_results": {"notes": ["Charges from +3 to −3 were calculated, in a supercell of 72 atoms whose images lie 11.0 Å apart. There, at one mean-value k-point, away from Γ, VASP relaxed 22 defect structures with PBEsol, and then, with r²SCAN, the best at each charge that the defect held. A relaxation stops, often at its first step in the second functional, once it is predicted to gain under 4 meV more in the first or 8 meV in the second, and that gain is counted. One that runs out of steps may have up to 50 meV left. The size correction (after Kumagai and Oba) uses a static permittivity of 20 to 22 by axis. Of two sites it is on the one that is lowest at a charge of +1, by 0.55 eV in PBEsol. Its other charges were started only there, and on another site its levels may differ.", "VASP then ran DD-RSH-CAM on five of the defect's structures and on the perfect cell, with the atoms held. Those are the states that were stable in r²SCAN or might become so, and the hybrid hasn't tested any other charge. The valence-band top is the perfect cell's highest level, moved by DD-RSH-CAM's own step from its k-point to the true top, and the gap of 0.9 eV is DD-RSH-CAM's by our DFT code. These values leave out spin–orbit coupling, which hardly changes the ground state's gap. The step from the perfect cell's highest filled level to the valence-band top is 0.23 eV, by two DD-RSH-CAM runs in our DFT code on r²SCAN's structures: the perfect supercell at its one k-point, and the crystal's own cell on a k-mesh. Having only one k-point shifts that level, usually downwards through the exact exchange, and counting the step from it cancels that error. DD-RSH-CAM's share of exact exchange falls from 100% at short range to 7% at long range, which is the inverse of the crystal's electronic permittivity, and is half way between at 0.3 Å. Where a band edge is made of d levels whose shell isn't full, DD-RSH-CAM's gap can be far too wide: by 1 to 3 eV in the monoxides from MnO to NiO (Liu et al., 2020, J. Phys.: Condens. Matter 32, 015502). In our tests it is 0.7 eV too wide in TiO₂, whose shell is empty, and in LiCoO₂, whose cobalt has no moment, it is 6.5 eV where HSE06 gives 4.2.", "As the Fermi level rises through the gap, the defect's charge seems to go from +1 to 0, then −1. (+1/0) lies 0.42 eV above the valence-band top and 0.52 eV below the conduction-band bottom.", "At a charge of +1, its nearest P (at first 2.22 Å away) moves about 0.15 Å inwards, and its 3 nearest Ir (at first 2.41 Å away) move about 0.05 Å outwards. At a charge of 0, with one unpaired electron and 51% of the atoms' spin on one Ir and one P, its nearest P (at first 2.22 Å away) moves about 0.15 Å inwards, and its 3 nearest Ir (at first 2.41 Å away) move about 0.05 Å outwards. At a charge of −1, with two unpaired electrons and 45% of the atoms' spin on two Ir, its nearest P (at first 2.22 Å away) moves about 0.2 Å inwards, and its 3 nearest Ir (at first 2.41 Å away) move about 0.05 Å outwards.", "The study in r²SCAN has these doubts, which the hybrid hasn't tested. A separate search, for the crystal's doping limits, found this defect lower, with a formation energy at the valence-band top of 3.55 eV at a charge of −1, though perhaps on another site. So a stable charge or a level may be missing or wrong here.", "The charge 0 is stable by only 0.11 eV, which is within this method's error, so it may not be stable at all.", "At some charges this defect may have a lower structure than the one that is described here, on this site or another. So the values that this is likeliest to change aren't given, and the others are for the structures that were found.", "The remaining notes are on the crystal's structure and ground state.", "At its size, the gap in r²SCAN is typically 20 to 40% too narrow, by our tests, and can be under half the real one."]}, "run_times": {"this_property": ["Our DFT code, r²SCAN DFPT permittivity and Born charges with their ground state (12 atoms, 80 k-points, further k-points of its own for the field's response): 23 s on 16 vCPUs (AMD EPYC).", "Our DFT code, RPA@r²SCAN dielectric matrix at one q-point with its ground state (12 atoms, 4 k-points, 764 empty bands, 150 eV screening cutoff): 15 s on 16 vCPUs (AMD EPYC).", "Our DFT code, DD-RSH-CAM single point (12 atoms, 80 k-points): 62 s on 16 vCPUs (AMD EPYC).", "Our DFT code, DD-RSH-CAM's screened stand-in single point with band energies (12 atoms, 80 k-points, bands at 5 k-points): 2.0 min on 16 vCPUs (AMD EPYC).", "Our DFT code, r²SCAN single point (12 atoms, 48 k-points): 7 s on 4 vCPUs (AMD EPYC).", "Our DFT code, HSE06 single point with band energies (12 atoms, 80 k-points, bands at 5 k-points): 1.7 min on 16 vCPUs (AMD EPYC).", "Our DFT code, r²SCAN single point with band energies (12 atoms, 96 k-points, bands at 4 k-points): 13 s on 4 vCPUs (AMD EPYC).", "Our DFT code, r²SCAN DFPT Γ-point phonons, permittivity and Born charges with their ground state (12 atoms, 80 k-points, further k-points of its own for the field's response): 34 s on 16 vCPUs (AMD EPYC).", "pydefect, finite-size charge corrections, 31 runs: 1 to 3 s each on 4 vCPUs (AMD EPYC), summing to 66 s.", "Our DFT code, DD-RSH-CAM single point of the perfect supercell for the step to the valence-band top (72 atoms, 1 k-point): 13 s on 16 vCPUs (Intel Xeon).", "Our DFT code, DD-RSH-CAM single point with band edges for the step to the valence-band top (12 atoms, 125 k-points): 22 s on 16 vCPUs (Intel Xeon).", "Its runs, timed or not, include those on the perfect crystal, and the semilocal search for the defect's structures."]}}